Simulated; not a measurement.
{"subject": "3C-SiC with Ga on 1.56% of the C sites (7.6×10²⁰ cm⁻³)", "series": ["Dopants on 1.56% of the C sites of 3C-SiC (7.6×10²⁰ cm⁻³)", "Ga on C in 3C-SiC"], "host": {"name": "3C-SiC", "space_group": "F-43m", "conventional_vectors_ang": {"a": [4.357, 0.0, 0.0], "b": [0.0, 0.0, 4.357], "c": [0.0, -4.357, 0.0]}, "about": "Its lattice was relaxed beforehand in our DFT code, with r²SCAN.", "conduction_edge_at": "X", "valence_edge_at": "Γ"}, "cell": {"about": "One neutral dopant in a periodic cell with the undoped lattice, so the dopants form an ordered array, all of them substitutional, with no pairs, clusters or compensating defects. It doesn't show whether so much can be dissolved, or how much of it would be active in a real sample. In particular, one neutral dopant can't form a negative DX centre by taking another's electron.", "formula": "Si64C63Ga", "nearest_dopants_apart_ang": 12.3, "vectors_ang": [[0.0, 8.713, 8.713], [8.713, 0.0, 8.713], [8.713, 8.713, 0.0]]}, "structure": {"method": "r²SCAN in VASP 6.6.1 (our patched build), on a k-mesh of 3×3×3, through Γ, with our own optimiser. PBEsol first relaxed 6 starts with no symmetry in a cell of 64 atoms: the dopant on its site, with its neighbours moved out or in, with a bond broken in either of two ways, and shaken. r²SCAN then relaxed the lowest few there, each with the symmetry that it nearly had, and the best once more with no symmetry and a bond stretched. The lowest, and up to three others that might be lower at this concentration, were then relaxed in this cell. A form with less symmetry is taken only if it's lower by about 0.03 eV. In r²SCAN, a dopant whose valence differs from the replaced atom's began with a moment, and unless one is given lost it, or was lower without it. A hybrid's own relaxation, which wasn't run, might trap a carrier that this leaves free.", "site": "C site, beside 4 Si", "point_group": "-43m", "keeps_the_site's_symmetry": true, "dopant's_move_ang": 0.0, "bonds_ang": ["Si 2.161", "Si 2.161", "Si 2.161", "Si 2.161"], "moment_bohr_magnetons": 1.0, "the_replaced_atom's_bonds_ang": ["Si 1.887", "Si 1.887", "Si 1.887", "Si 1.887"], "atoms_near_the_dopant_ang": ["Ga 0.000 0.000 0.000", "Si -1.248 1.248 1.248", "Si -1.248 -1.248 -1.248", "Si 1.248 1.248 -1.248", "Si 1.248 -1.248 1.248", "C 2.232 2.232 0.003", "C -2.232 -2.232 0.003", "C 2.232 0.003 2.232", "C -0.003 -2.232 2.232", "C -2.232 0.003 -2.232", "C -0.003 2.232 -2.232", "C 0.003 2.232 2.232", "C -2.232 -0.003 2.232", "C -2.232 2.232 -0.003", "C 0.003 -2.232 -2.232", "C 2.232 -0.003 -2.232", "C 2.232 -2.232 -0.003", "Si 1.090 3.275 1.091", "Si -3.275 -1.090 1.091", "Si 1.090 1.090 3.275", "Si -1.090 -1.090 3.275", "Si -3.275 1.091 -1.090", "Si -1.090 3.275 -1.090", "Si 1.090 -1.090 -3.275", "Si 1.090 -3.275 -1.090", "Si 3.275 -1.090 -1.090", "Si 3.275 1.091 1.091", "Si -1.090 -3.275 1.091", "Si -1.090 1.091 -3.275"]}, "lattice_strain": {"method": "r²SCAN in VASP 6.6.1 (our patched build): the doped cell's stress, less the undoped cell's and corrected for the plane waves' cutoff and the forces left on its atoms, over the host's stiffness. This is the strain that would free the cell, to first order, averaged over the dopant's orientations. It includes the free carriers' own effect. The bands below are at the undoped lattice, and the gap's further change is the undoped host's under this strain, in r²SCAN.", "known_error": "Against measured lattices, for 17 dopants in Si, Ge, diamond, GaAs, GaSb and two oxides, the median error in the strain over the dopants' density was 0.25 Å³, or 9%, with every sign right, which passed our check. In those oxides, Nb's in SrTiO₃ was 1% too large, and Sn's in In₂O₃ 37% too small. It has no layered host.", "mean_linear_strain_percent": 0.425, "linear_strain_over_the_dopants'_density_ang3": 5.63, "gap's_further_change_eV": 0.008}, "bands": {"method": "Each method is a self-consistent run in VASP 6.6.1 (our patched build) on the structure above, with a Gaussian smearing of 0.08 eV and no spin–orbit coupling. Our own script unfolds its orbitals by projecting them on the host's Bloch states. A doped cell's band edge is where most of the weight of the host's edge state has gone, so the dopant's own states may lie in the gap beyond it. Where the dopant splits degenerate states, an edge or valley is the mean of those that fold onto one k-point of the cell. Changes are from the same cell with no dopant, and an edge's own shift is against the mean potential at the cores of the host's atoms beyond the dopant's neighbours. A share on an atom is that of the weight within all the atoms' spheres. Carriers count as free where over half of their orbital (or 35%, if that gives a whole number of them) lies on the host's few states nearest the edge, or nearly all on its nearest dozen, and the edge itself holds some. Two filled orbitals that share one such state evenly count as one. The plane waves reach 430 eV, with the PAW files C_GW, Ga_d_GW and Si_GW. The array folds host states near the valence edge onto each other, and the dopant's self-consistent potential mixes them. The scattering potential is the root-mean-square matrix element between those that first become nearly level, about 0.14 eV from the edge and 0.62 Å⁻¹ apart, times the cell's volume. Where a second band is nearly level at the same wavevector, the mean includes the element with it too, which may be zero by symmetry. In the Born approximation the rate of scattering between them goes as its square. It isn't a mobility, and says nothing of scattering between other states. It's left out where the dopant mixes them strongly with further levels. Levels are from the doped cell's valence edge, and their ranges are over the k-points that were run. The dopant's own are the states with over a quarter of their weight on it, within the energies that were looked at.", "known_error": "Which of a dopant's carriers are bound, and its own levels, weren't checked against measurements, and one dopant in a cell can't be a mixture of charge states. Mo on 6.25% of In₂O₃'s In sites has no free electrons here in HSE06, though measured Mo-doped films have 2 to 5×10²⁰ cm⁻³. In our tests on F in ZnO and Al in Si, a cutoff of 620 eV with finer grids moved the meta-GGAs' change of gap, Fermi level and mass by at most 1%. For Al in 54 atoms of Si, a finer k-mesh moved HSE06's by 3%, 1% and under 1%. The array's shape matters. For 147 dopants in two shapes of cell, scaled to one concentration, r²SCAN's change of gap differed by a median of 0.012 eV (28% of it), and for one in ten by over 0.04 eV, or more than its own size.", "r²SCAN, a meta-GGA": {"k_mesh": "6×6×6, through Γ", "spin": "It was started with a moment, and the array's moments are all parallel. An edge's level is the two spins' mean.", "outcome": "It gives no free carriers to the host's bands. The Fermi level lies in a partly filled band of the dopant's own making.", "moment_bohr_magnetons": {"cell": 1.0, "in_the_dopant's_sphere": 0.22, "in_its_neighbours'": 0.16}, "undoped_gap_eV": 1.72, "gap_change_eV": 0.133, "conduction_edge": {"shift_eV": 0.016, "weight_kept_percent": 98, "on_the_dopant_percent": 1.6, "split_in_the_minority_spin_between": [{"shift_eV": -0.06, "weight_percent": 32}, {"shift_eV": 0.059, "weight_percent": 66}], "minority_spin_over_majority_eV": 0.007}, "valence_edge": {"shift_eV": -0.117, "weight_kept_percent": 83, "on_the_dopant_percent": 1.1, "split_in_the_majority_spin_between": [{"shift_eV": -0.122, "weight_percent": 83}, {"shift_eV": 1.021, "weight_percent": 14}], "minority_spin_over_majority_eV": 0.011}, "valence_band_at_the_level_that_one_hole_for_each_dopant_would_reach": {"slope_over_the_undoped_band's": 0.87, "at_each_pair_of_k_points": [0.88, 0.87, 0.88, 0.87], "with_only_the_seven_nearest_put_down_to_the_array": 0.89, "with_the_array's_own_slowing": 0.76, "weight_kept_percent": 78, "on_the_dopant_percent": 0.9, "mostly_in_its_shell": "p", "on_the_replaced_atom_when_undoped_percent": 1.1}, "scattering_potential_for_holes_eV_ang3": 25.0, "impurity_bands_in_the_gap": [{"spin": "majority", "mean_eV": 0.69, "range_eV": [0.51, 1.14], "filled_percent": 100, "on_the_dopant_percent": 30, "on_its_neighbours_percent": 25, "can_hold_electrons": 1}, {"spin": "minority", "mean_eV": 0.96, "range_eV": [0.8, 1.41], "filled_percent": 96, "on_the_dopant_percent": 31, "on_its_neighbours_percent": 27, "can_hold_electrons": 1}, {"spin": "majority", "mean_eV": 0.99, "range_eV": [0.83, 1.14], "filled_percent": 100, "on_the_dopant_percent": 29, "on_its_neighbours_percent": 23, "can_hold_electrons": 2}, {"spin": "minority", "mean_eV": 1.26, "range_eV": [1.1, 1.41], "filled_percent": 52, "on_the_dopant_percent": 30, "on_its_neighbours_percent": 24, "can_hold_electrons": 2}], "dopant's_own_levels": [{"shell": "p", "lies": "in the gap", "spin": "majority", "mean_eV": 0.88, "range_eV": [0.51, 1.14], "filled_percent": 100, "on_the_dopant_percent": 29}, {"shell": "p", "lies": "in the gap", "spin": "minority", "mean_eV": 1.15, "range_eV": [0.8, 1.41], "filled_percent": 67, "on_the_dopant_percent": 30}], "energies_looked_at_eV": [-1.2, 5.4]}, "TASK, a meta-GGA made for band gaps": {"k_mesh": "6×6×6, through Γ", "spin": "It was started with a moment, and the array's moments are all parallel. An edge's level is the two spins' mean.", "outcome": "It gives no free carriers to the host's bands. The Fermi level lies in a partly filled band of the dopant's own making.", "moment_bohr_magnetons": {"cell": 1.0, "in_the_dopant's_sphere": 0.23, "in_its_neighbours'": 0.18}, "undoped_gap_eV": 1.99, "gap_change_eV": 0.134, "conduction_edge": {"shift_eV": 0.013, "weight_kept_percent": 98, "on_the_dopant_percent": 1.6, "split_in_the_minority_spin_between": [{"shift_eV": -0.078, "weight_percent": 32}, {"shift_eV": 0.064, "weight_percent": 66}], "minority_spin_over_majority_eV": 0.008}, "valence_edge": {"shift_eV": -0.12, "weight_kept_percent": 83, "on_the_dopant_percent": 1.1, "split_in_the_majority_spin_between": [{"shift_eV": -0.127, "weight_percent": 83}, {"shift_eV": 1.096, "weight_percent": 14}], "minority_spin_over_majority_eV": 0.014}, "valence_band_at_the_level_that_one_hole_for_each_dopant_would_reach": {"slope_over_the_undoped_band's": 0.87, "at_each_pair_of_k_points": [0.87, 0.87, 0.88, 0.86], "with_only_the_seven_nearest_put_down_to_the_array": 0.89, "with_the_array's_own_slowing": 0.76, "weight_kept_percent": 78, "on_the_dopant_percent": 0.9, "mostly_in_its_shell": "p", "on_the_replaced_atom_when_undoped_percent": 1.1}, "scattering_potential_for_holes_eV_ang3": 25.0, "impurity_bands_in_the_gap": [{"spin": "majority", "mean_eV": 0.75, "range_eV": [0.58, 1.21], "filled_percent": 100, "on_the_dopant_percent": 31, "on_its_neighbours_percent": 25, "can_hold_electrons": 1}, {"spin": "minority", "mean_eV": 1.05, "range_eV": [0.88, 1.51], "filled_percent": 96, "on_the_dopant_percent": 32, "on_its_neighbours_percent": 26, "can_hold_electrons": 1}, {"spin": "majority", "mean_eV": 1.06, "range_eV": [0.9, 1.22], "filled_percent": 100, "on_the_dopant_percent": 29, "on_its_neighbours_percent": 23, "can_hold_electrons": 2}, {"spin": "minority", "mean_eV": 1.35, "range_eV": [1.19, 1.51], "filled_percent": 52, "on_the_dopant_percent": 30, "on_its_neighbours_percent": 24, "can_hold_electrons": 2}], "dopant's_own_levels": [{"shell": "p", "lies": "in the gap", "spin": "majority", "mean_eV": 0.95, "range_eV": [0.58, 1.22], "filled_percent": 100, "on_the_dopant_percent": 30}, {"shell": "p", "lies": "in the gap", "spin": "minority", "mean_eV": 1.25, "range_eV": [0.88, 1.51], "filled_percent": 67, "on_the_dopant_percent": 31}], "energies_looked_at_eV": [-1.2, 5.6]}, "LAK, a meta-GGA made for gaps and bonding": {"k_mesh": "6×6×6, through Γ", "spin": "It was started with a moment, and the array's moments are all parallel. An edge's level is the two spins' mean.", "outcome": "It gives no free carriers to the host's bands. The Fermi level lies in a partly filled band of the dopant's own making.", "moment_bohr_magnetons": {"cell": 1.0, "in_the_dopant's_sphere": 0.25, "in_its_neighbours'": 0.17}, "undoped_gap_eV": 2.134, "gap_change_eV": 0.118, "conduction_edge": {"shift_eV": 0.002, "weight_kept_percent": 98, "on_the_dopant_percent": 1.6, "split_in_the_minority_spin_between": [{"shift_eV": -0.093, "weight_percent": 32}, {"shift_eV": 0.054, "weight_percent": 66}], "minority_spin_over_majority_eV": 0.006}, "valence_edge": {"shift_eV": -0.116, "weight_kept_percent": 83, "on_the_dopant_percent": 1.0, "split_in_the_majority_spin_between": [{"shift_eV": -0.122, "weight_percent": 83}, {"shift_eV": 1.067, "weight_percent": 14}], "minority_spin_over_majority_eV": 0.013}, "valence_band_at_the_level_that_one_hole_for_each_dopant_would_reach": {"slope_over_the_undoped_band's": 0.87, "at_each_pair_of_k_points": [0.87, 0.87, 0.87, 0.86], "with_only_the_seven_nearest_put_down_to_the_array": 0.88, "with_the_array's_own_slowing": 0.76, "weight_kept_percent": 79, "on_the_dopant_percent": 0.9, "mostly_in_its_shell": "p", "on_the_replaced_atom_when_undoped_percent": 1.1}, "scattering_potential_for_holes_eV_ang3": 25.0, "impurity_bands_in_the_gap": [{"spin": "majority", "mean_eV": 0.75, "range_eV": [0.58, 1.18], "filled_percent": 100, "on_the_dopant_percent": 31, "on_its_neighbours_percent": 26, "can_hold_electrons": 1}, {"spin": "majority", "mean_eV": 1.04, "range_eV": [0.89, 1.18], "filled_percent": 100, "on_the_dopant_percent": 29, "on_its_neighbours_percent": 24, "can_hold_electrons": 2}, {"spin": "minority", "mean_eV": 1.08, "range_eV": [0.92, 1.51], "filled_percent": 96, "on_the_dopant_percent": 31, "on_its_neighbours_percent": 28, "can_hold_electrons": 1}, {"spin": "minority", "mean_eV": 1.36, "range_eV": [1.22, 1.51], "filled_percent": 52, "on_the_dopant_percent": 30, "on_its_neighbours_percent": 26, "can_hold_electrons": 2}], "dopant's_own_levels": [{"shell": "p", "lies": "in the gap", "spin": "majority", "mean_eV": 0.94, "range_eV": [0.58, 1.18], "filled_percent": 100, "on_the_dopant_percent": 30}, {"shell": "p", "lies": "in the gap", "spin": "minority", "mean_eV": 1.26, "range_eV": [0.92, 1.51], "filled_percent": 67, "on_the_dopant_percent": 30}], "energies_looked_at_eV": [-1.2, 5.8]}, "no_result": {"HSE06": "It wasn't run in this cell."}, "agreement": "The methods agree on the number of free carriers. At the undoped lattice the gap widens in r²SCAN, TASK and LAK."}, "run_times": ["PBEsol relaxation of a doped cell in VASP, 6 runs (64 atoms): 119 to 367 s each on 8 vCPUs (AMD EPYC).", "r²SCAN relaxation of a doped cell in VASP (64 atoms): 1,031 s on 16 vCPUs (AMD EPYC).", "r²SCAN relaxation of a doped cell in VASP, 3 runs (64 to 128 atoms): 1,220 to 2,891 s each on 32 vCPUs (AMD EPYC).", "r²SCAN stress of the doped cell in VASP (128 atoms): 7,333 s on 32 vCPUs (AMD EPYC).", "r²SCAN stress of the undoped cell in VASP (128 atoms): 2,043 s on 32 vCPUs (AMD EPYC).", "r²SCAN bands of the doped cell in VASP (128 atoms): 2,969 s on 32 vCPUs (Intel Xeon).", "r²SCAN bands of the undoped cell in VASP (128 atoms): 2,183 s on 32 vCPUs (AMD EPYC).", "TASK bands of the doped cell in VASP (128 atoms): 3,565 s on 32 vCPUs (Intel Xeon).", "TASK bands of the undoped cell in VASP (128 atoms): 1,496 s on 32 vCPUs (Intel Xeon).", "LAK bands of the doped cell in VASP (128 atoms): 2,418 s on 32 vCPUs (Intel Xeon).", "LAK bands of the undoped cell in VASP (128 atoms): 1,936 s on 32 vCPUs (AMD EPYC)."]}